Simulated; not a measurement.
{"formula": "SrSeO3", "space_group": "P2_1/c", "property": "spin–orbit splittings at the band edges", "method": {"name": "r²SCAN with spin–orbit coupling", "program": "dft", "known_error": "In our tests on 11 semiconductors with no atom heavier than tellurium, r²SCAN's split-off energies were typically 5% under the measured ones (in Carrier and Wei, arXiv:cond-mat/0403409), while its gaps are usually too narrow, and its spin splittings have had only one test against measurement (Sakano et al., arXiv:1205.3005)."}, "notes": ["The bands, and so the gap, were made self-consistent with spin–orbit coupling, with no atom moved.", "The crystal has an inversion, which with time reversal keeps every level twofold, so no band's spins are split.", "Coordinates of k are in the reciprocal axes of the conventional cell.", "The remaining notes are on the crystal's structure and ground state.", "The gap in r²SCAN is typically 20 to 30% too narrow, by our tests."], "values": {"r²SCAN_gap_without_the_coupling_eV": 4.92, "r²SCAN_gap_with_the_coupling_eV": 4.91, "valence_top_at": "zone-boundary point k = (0.5, 0.5, −0.5)", "conduction_bottom_at": "zone-boundary point k = (0.5, 0, 0)", "valence_spin_splitting_meV": 0, "valence_spin_splitting_coefficient_α_eV_Å": 0, "conduction_spin_splitting_meV": 0, "conduction_spin_splitting_coefficient_α_eV_Å": 0}, "structure": {"cell": {"a": 6.674, "b": 7.106, "c": 8.47, "beta": 127.18}, "sites": [["Sr", "4e", 0.1515, 0.136, 0.3747], ["Se", "4e", 0.3524, 0.665, 0.5994], ["O", "4e", 0.0964, 0.6873, 0.984], ["O", "4e", 0.2206, 0.0195, 0.9421], ["O", "4e", 0.3869, 0.5929, 0.8055]], "relaxed_in": "r²SCAN", "starting_structure": "a calculated one from the Alexandria database"}, "ground_state": {"method": "r²SCAN", "program": "dft", "energy_above_hull_meV_per_atom": 5, "magnetic_order": "none"}, "notes_on_the_results": {"notes": ["Without the coupling, neither edge is a threefold level that lies clear of the other bands, so no split-off energy is given.", "The remaining notes are on the crystal's structure and ground state.", "The crystal lies 5 meV per atom above another structure of this formula, a measured one (COD 2213989) in space group P2_1/m."]}, "run_times": {"this_property": ["r²SCAN+SOC single point with band energies (20 atoms, 36 k-points, with a search for the band edges over many further k-points): 20 s on 16 vCPUs (AMD EPYC)."]}}